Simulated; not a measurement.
{"formula": "Ti2CrIr2PdAl2", "space_group": "P-4m2", "property": "optical response and colour of a metal", "method": {"name": "r²SCAN", "program": "dft", "known_error": "In our tests on 21 metals, its reflectance near 633 nm missed the measured one by 4 percentage points in the median, but by 19 to 28 in copper, TiN and AuAl₂, and in an earlier test by 38 in VN."}, "notes": ["The spectrum is that of independent particles, without local fields or spin–orbit coupling. The free electrons' damping isn't calculated, but taken as 0.1 eV. The transitions between bands are smeared by 0.1 eV, and their lifetimes, which would smooth peaks and dips, are left out.", "A reflectance is a flat surface's at normal incidence, and the colour is that of its mirror reflection in daylight. They and ε are means over polarisations. The film is free-standing and has that mean ε, and the sunlight is AM1.5G. The sphere is far smaller than the wavelength, and a value for a range is a mean over photon energy. The dip is the lowest clear local minimum from 390 to 750 nm, and its place is only rough.", "These are the figures of the magnetic order that is given, and can change much with that order. The plasma energy and colour can be far off if the moments are false.", "The lowest plasmon is taken as the first energy at which ε₁ rises through zero with an ε₂ under 2, or under 5 if that zero is sharp. The strongest peak of energy loss can lie far higher. Over 8 eV ε₁ often grazes zero, so the plasmon can be many eV wide, and another zero could have counted. Its energy hasn't been tested against measurement.", "The remaining notes are on the crystal's structure and ground state.", "r²SCAN puts the magnetic metals Cr, Fe and Co too low in energy beside many of their compounds, so one that has been made can seem unstable, most of all where that element is among its competing phases.", "r²SCAN can give a metal moments that are too large, or that the real one lacks, and can choose the wrong order."], "structure": {"cell": {"a": 4.302, "c": 6.131}, "sites": [["Ti", "2g", 0, 0.5, 0.2419], ["Cr", "1a", 0, 0, 0], ["Ir", "1b", 0.5, 0.5, 0], ["Ir", "1d", 0, 0, 0.5], ["Pd", "1c", 0.5, 0.5, 0.5], ["Al", "2g", 0, 0.5, 0.7496]], "relaxed_in": "r²SCAN", "starting_structure": "a calculated one from the Open Quantum Materials Database"}, "values": {"unscreened_plasma_energy_of_free_electrons_eV": 3.19, "least_unscreened_plasma_energy_over_polarisations_eV": 3.1, "polarisation_of_plasmon_and_onset": "none, as they are those of the mean ε", "lowest_plasmon_eV": 19.31, "interband_onset_eV": null, "reflectance_percent": {"450 nm": 45, "550 nm": 49, "633 nm": 50, "650 nm": 49}, "permittivity_at_633_nm": {"ε1": 10, "ε2": 21}, "dip_in_reflectance": {"wavelength_nm": 450, "reflectance_percent": 45}, "interband_ε2": {"0.5 eV": 46, "0.75 eV": 37, "1 eV": 26, "1.25 eV": 16, "1.5 eV": 16, "2 eV": 21, "3 eV": 18, "5 eV": 12}, "colour_CIELAB": {"L*": 75, "a*": -1, "b*": 3, "C*": 3}, "sunlight_absorbed_by_an_opaque_piece_percent": 49, "daylight_through_a_10_nm_film_percent": 22, "width_of_hyperbolic_range_eV": 0.0, "absorption_of_a_small_sphere_in_water_um2_per_um3": {"400 to 700 nm": 10, "700 to 1350 nm": 5.5}, "mean_interband_ε2_from_800_to_2500_nm": 27}, "ground_state": {"method": "r²SCAN", "program": "dft", "energy_above_hull_meV_per_atom": 8, "magnetic_order": "ferromagnetic"}, "notes_on_the_results": {"notes": ["The free electrons' plasma energy is 3.19 eV (3.1 across c and 3.4 along c). The mean ε₁ first rises through zero at 1.13 eV, but with an ε₂ of 19 that is too damped to count as a plasmon. The lowest zero that is sharp, or has little loss, is the plasmon at 19.31 eV.", "Up to 8 eV, the mean ε₂ of the transitions between bands has local peaks of 21 at 2.0 eV and 19 at 3.2 eV. It is already over 1 at 0.3 eV, the lowest energy that is looked at, so no onset is given. A clear window, in which it stays under 1 just above the plasmon, is looked for only where the plasmon lies under 5 eV.", "At 633 nm, depending on the polarisation, it reflects 51% across c and 47% along c, a contrast of 4 points.", "Between 0.5 and 5 eV, a small sphere of it in water absorbs with its most prominent peak at 1.24 eV, where its cross-section for each volume is 6.6 μm² per μm³ and ε is −0.19 + 15i for the polarisation that absorbs most. By 5 eV that cross-section has risen further, to 45. The sphere's plasmon needs ε₁ near −3.5 and a small ε₂.", "From 0.57 eV to 0.95 eV, ε₁ is negative for one polarisation and positive for another, and that is the widest of several such stretches. But to count as hyperbolic it has to be larger in size than ε₂ in both, and no such range is 0.05 eV wide. Within that stretch it comes nearest at 0.71 eV, where ε is 5.4 + 39i across c and −13 + 44i along c."]}, "run_times": {"this_property": ["r²SCAN single point with independent-particle optics (8 atoms, 784 k-points, 196-point k-mesh for the optics, 116 bands, k·p interpolation between the k-points, spin-polarised): 2.5 min on 4 vCPUs (AMD EPYC)."]}}